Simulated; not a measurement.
{"formula": "Ga4Sb3As", "space_group": "I-42m", "property": "point defect", "of": {"defect": "As on Sb's site", "site": ["Sb", "4d", 0, 0.5, 0.25]}, "method": {"name": "r²SCAN+rVV10 supercell at one k-point, searched from several starting structures in PBEsol, corrected for its size, and set against HSE06's band edges", "program": "VASP 6.6.1, with our DFT code for the band edges and the permittivity, and pydefect 0.10.1 for the correction", "known_error": "This sort of defect wasn't checked systematically, but donors' levels deeper than 0.1 eV were 0.4 eV from measured ones on average, and anion vacancies' 0.6 eV; formation energies were 0.5 eV off for Schottky and Frenkel pairs, nearly all in halides, and a like calculation of neutral oxygen vacancies was 0.8 eV off."}, "notes": ["An electron that might trap itself beside it wasn't sought. Only the nearest neighbours are listed, so longer bonds may be left out.", "The remaining notes are on the crystal's structure and ground state.", "Without spin–orbit coupling, a narrow gap in r²SCAN+rVV10 of a compound of Sb, Te, Hg or Tl can be too wide as well as too narrow.", "With spin–orbit coupling a gap in r²SCAN+rVV10 is usually too narrow, so it needn't be nearer the real one than the gap without."], "values": {"host_band_gap_eV": 0.87, "stable_charges": [0], "transition_levels": [], "formation_energy_with_fermi_level_at_valence_band_top_eV": {"0": 0.06}, "formation_energy_with_fermi_level_in_mid_gap_eV": 0.06, "growth_for_these_energies": {"favours_the_defect": "most", "chemical_potentials_from_elements_at_0_K_eV": {"As": -0.47, "Sb": 0.0}, "in_equilibrium_with": ["the phases into which the crystal would decompose, in its place", "solid GaAs from the Materials Project"]}}, "structure": {"cell": {"a": 5.991, "c": 11.97}, "sites": [["Ga", "8i", 0.2371, 0.2371, 0.3794], ["Sb", "2a", 0, 0, 0], ["Sb", "4d", 0, 0.5, 0.25], ["As", "2b", 0, 0, 0.5]], "relaxed_in": "r²SCAN+rVV10", "starting_structure": "a calculated one from the Open Quantum Materials Database"}, "ground_state": {"method": "r²SCAN+rVV10", "program": "our DFT code", "energy_above_hull_meV_per_atom": 15, "magnetic_order": "none"}, "notes_on_the_results": {"notes": ["Charges from +2 to −2 were calculated, in a supercell of 48 atoms whose images lie 11.2 Å apart. There, at one mean-value k-point, away from Γ, VASP relaxed 13 defect structures with PBEsol, and then, with r²SCAN+rVV10, the best at each charge that the defect held. A relaxation stops, often at its first step in the second functional, once it is predicted to gain under 4 meV more in the first or 8 meV in the second, and that gain is counted. One that runs out of steps may have up to 50 meV left. The size correction (after Kumagai and Oba) uses a static permittivity of 14.6, from our DFT code's perturbation theory with r²SCAN. That functional gives this crystal a direct gap of only 0.52 eV, so the permittivity is a rough one, from a coarse k-mesh that avoids the points of high symmetry. Of two sites it is on the one that is lowest at a charge of 0, by 0.13 eV in PBEsol. Its other charges were started only there, and on another site its levels may differ.", "Aligned by the mean electrostatic potential, HSE06's valence-band top lies 0.14 eV below r²SCAN+rVV10's, and its conduction-band bottom 0.23 eV above r²SCAN+rVV10's, whose gap is 0.50 eV with the supercell's settings. These values leave out spin–orbit coupling, which narrows the ground state's gap by 0.19 eV. Unless it is said below, a deep level stays put while those edges move, so its depth changes by that edge's shift.", "The defect is neutral at every Fermi level, with no level in the gap.", "At a charge of 0, it has 4 Ga at 2.49 Å, where Sb had 4 Ga at 2.63 Å.", "These energies put the crystal 15 meV per atom above its competing phases of other formulas, which is within the functional's error, so it is taken as level with them, which narrows the chemical potentials' range or fixes them."]}, "run_times": {"this_property": ["Our DFT code, r²SCAN single point, 2 runs (8 atoms): 8 s (75 k-points) and 8 s (200 k-points) on 4 vCPUs (Intel Xeon 6975P-C).", "Our DFT code, r²SCAN single point with band energies, 3 runs (8 atoms): from 7 s (147 k-points, bands at 3 k-points) to 19 s (147 k-points, bands at 70 k-points) on 4 vCPUs, summing to 34 s.", "Our DFT code, HSE06 single point with band energies (8 atoms, 75 k-points, bands at 1 k-point): 43 s on 16 vCPUs (AMD EPYC).", "Our DFT code, r²SCAN DFPT permittivity and Born charges with their ground state (8 atoms, 75 k-points): 12 min on 4 vCPUs (AMD EPYC).", "Our DFT code, r²SCAN DFPT Γ-point phonons with their ground state (8 atoms, 75 k-points): 5.8 min on 16 vCPUs (AMD EPYC).", "pydefect, finite-size charge corrections, 11 runs: 2 s each on 4 vCPUs, summing to 22 s.", "Its runs, timed or not, include those on the perfect crystal, and any on an element, but not those behind its hull of competing phases."]}}